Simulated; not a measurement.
{"formula": "Ag7Au2Al2", "space_group": "C2/m", "property": "electric field gradients and quadrupole couplings", "method": {"name": "r²SCAN", "program": "dft", "known_error": "These runs use's own PAW data, which differ from the ground state's."}, "notes": ["The gradients are for atoms at rest. Vzz is the tensor's principal value of largest size. A coupling is the size of eQVzz/h, for the isotope's tabulated quadrupole moment Q (Stone, IAEA, INDC(NDS)-0833, 2021). A site's number counts its element's sites in the structure's order.", "Spin–orbit coupling is left out, which can move the gradients at and beside Au. In our tests it moved some heavy elements' by next to nothing, and Bi's in Bi₂Se₃ by over half."], "caution": "Some of these results are doubtful; see the notes after them.", "values": {"sites": {"Ag1": {"Vzz_1e21_V_per_m2": -3.63, "asymmetry": 0.94}, "Ag2": {"Vzz_1e21_V_per_m2": 1.76, "asymmetry": 0.24}, "Ag3": {"Vzz_1e21_V_per_m2": -3.4, "asymmetry": 0.91}, "Au": {"Vzz_1e21_V_per_m2": -17.3, "asymmetry": 0.51, "Vzz_axis": "towards a neighbouring Au", "isotope": "197Au", "quadrupole_coupling_size_MHz": 228, "highest_NQR_line_MHz": 119}, "Al": {"Vzz_1e21_V_per_m2": 1.08, "asymmetry": 0.16, "isotope": "27Al", "quadrupole_coupling_size_MHz": 3.81, "highest_NQR_line_MHz": 1.14}}}, "structure": {"cell": {"a": 5.577, "b": 8.161, "c": 8.35, "beta": 92.55}, "sites": [["Ag", "2a", 0, 0, 0], ["Ag", "4i", 0.2507, 0, 0.709], ["Ag", "8j", 0.1244, 0.3104, 0.8562], ["Au", "4h", 0, 0.2543, 0.5], ["Al", "4i", 0.2278, 0, 0.3782]], "relaxed_in": "r²SCAN", "starting_structure": "a calculated one from the Alexandria database"}, "ground_state": {"method": "r²SCAN", "program": "dft", "energy_above_hull_meV_per_atom": 74, "magnetic_order": "none"}, "notes_on_the_results": {"notes": ["By Löwdin's projections in the DFT code, Au's d orbitals hold 9.66 electrons, and dxy + dx²−y² − (dxz + dyz)/2 − dz² is +0.02, with z along the axis of Vzz. These counts move charge from anions to cations, so they compare only between sites with like neighbours, and to about 0.03 electron. A positive imbalance makes Vzz more positive, but uneven p orbitals, which aren't counted, often outweigh it.", "The gradient at Au is less sure than the known error says. Those of linear gold(I) were 11 to 38% too small, and those of square-planar gold(III) up to 1.9 mm/s off, most of all where the measured one is near zero.", "At Ag1, Ag2, Ag3 and Al, a coarser mesh of k-points may change the gradient by up to a quarter, or by 0.04 × 10²¹ V/m² where it is small.", "Where the asymmetry is near 1, Vzz's sign and axis say little."]}, "run_times": {"this_property": ["r²SCAN single point with electric field gradients (11 atoms, 1,024 k-points): 58 s on 16 vCPUs (Intel Xeon).", "r²SCAN single point with electric field gradients on a coarser k-mesh as a check (11 atoms, 486 k-points): 55 s on 4 vCPUs (Intel Xeon).", "r²SCAN single point (11 atoms, 486 k-points): 21 s on 16 vCPUs (AMD EPYC).", "Together these used 25 vCPU-minutes."]}}